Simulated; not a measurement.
{"property": "capture of carriers at a defect's level", "host": "monoclinic HfO₂", "formula": "HfO2", "space_group": "P2_1/c", "defect": "C on a site of O next to Sr on a site of Hf", "symbol": "C_O–Sr_Hf", "level": "(-1/-2)", "lies_on": "site 2 of O's 2 kinds (3 Hf at a mean 2.08 Å in the crystal)", "method": "Every value is calculated by DFT, and not measured, in our plane-wave PAW DFT code. Each is under its method's name: the screened hybrid HSE06; DD-r²SCAN, which is r²SCAN with a share of 1/ε∞ = 0.22 of unscreened exact exchange; the middle-range hybrid HISS; or plain r²SCAN, whose gap is too narrow. The cell has 144 sites, on r²SCAN's lattice, with one mean-value k-point and smooth cutoffs centred on 510 eV (HSE06 and HISS) and 540 eV (DD-r²SCAN and r²SCAN). Each charge's start came from a search of many sites, shapes and spins in r²SCAN and HSE06, on an earlier build. HSE06 relaxed those starts. To find two states that a downhill path joins, one charge's structure is then given the other charge and relaxed. Each method relaxed both states at those spins, and followed each along the line through the minima, with closed shells kept unpolarised. Lower electronic states were searched for at both minima's structures, and not at the other points. The points take a looser SCF tolerance than the default, which moved a test's energy by under 0.2 meV. Where the carrier leaves its orbital on the defect, the difference of the two curves is extended as a straight line. Levels have Kumagai and Oba's correction (Phys. Rev. B 89, 195205), and count from that method's own band edges. The ions beyond the cell are added, as a second vibration that a point charge displaces, to the relaxation energies, Huang–Rhys factors, light, barriers and cross-sections. Cross-sections follow Alkauskas, Yan and Van de Walle (Phys. Rev. B 90, 075202), on each method's anharmonic curves. All take HSE06's electron–phonon coupling with the bands within 26 meV of the edge, uncorrected for the cell's charge, and a point charge's Sommerfeld factor at HSE06's harmonic mean mass. That analysis is by our own code. There is no spin–orbit coupling, dispersion term, vibrational entropy or narrowing of the gap by vibrations.", "lab_check": {"result": "This kind missed most of the marks that were set before it was compared with measurements. Only its levels passed. The figures are HSE06's, mostly for Si, Ge and GaN, and no gate oxide or silicon nitride was checked.", "levels": "Passed in HSE06 and DD-r²SCAN, and missed in the other two. 55 of 57 were found, and missed by 0.13 eV on average (10% of the gap), and by up to 0.67. DD-r²SCAN's missed by 0.13, HISS's by 0.18 and r²SCAN's by 0.28. Differences within a host missed by 0.14 eV, which is 90% of their mean size, though those over 0.2 eV had the right sign in 93% of pairs. The only three in oxides (Ga₂O₃ and ZnO) were all about 0.4 eV too shallow (34 to 71% of their depth). HSE06's gaps of GaN and AlN are 8% too narrow, and the other hybrids' 5 to 16% too wide. Oxides' gaps may be further off.", "relaxation_energies": "Missed. 20 were too large by 0.17 eV on average (53% of the measured mean), as an offset and not a factor, and the other hybrids' were larger still. In GaN about 0.07 eV of that comes from how the measured ones are defined. Changes within a host were good to 28%, and those over 0.1 eV had the right sign in 96% of pairs. Ten phonon energies were 37% too low, largely as they leave out the ions beyond the cell.", "light": "Missed. All 16 energies were too low, by 0.45 eV on average (17%; DD-r²SCAN's missed by 12% and HISS's by 11%) and by up to 1.3 in ZnO, though changes over 0.2 eV within a host all had the right sign. Ten widths in GaN were within 11% on average, but their order was unreliable.", "cross_sections": "Missed badly. 30 of 44 got a value. The 16 that release under three times their relaxation energy were off by a median factor of 10, and by up to 10⁵. The other 14 were off by a median factor of about 6,000, and by up to 10¹⁰ or more, nearly all too low, as were all 7 at attractive centres.", "barriers": "Missed. The cross-sections' own had a value for only 11, which missed by 0.02 eV on average, or as much as their size. Of the 16 classical barriers on the curves, 8 were under 0.1 eV, and the rest were 0.12 to 2.3 eV. So a high barrier or a small cross-section here doesn't show that the real capture is slow."}, "known_error": "A random sample, of 69 levels of 25 defects, was repeated in HSE06 in a cell about twice as large, at one k-point. In gaps over 2 eV the levels moved by 0.3% of the gap on average, the relaxation energies by 1.5% of their mean and the barriers by 5% of theirs. In narrower gaps those were 1.3%, 7% and 27%, the last mostly in a few cases. Cross-sections typically moved under twofold, but at worst by over 10⁵ (in Ge). By the later, fuller set of those repeats, about one in nine distances between the minima, and one in seven Huang–Rhys factors, moved by 10% or more. Searching 26 crossings in all coordinates changed their barriers by about 20% of their mean, and lowered 5 by over 0.1 eV. In a small cell, VASP's HSE06 repeated 172 sums of the two relaxation energies to 0.3% of their mean in the wider gaps, and to 0.5% in the narrower. In one more it ended in another electronic state, and was 55% higher. A barrier that rests on an extended curve is rough. Searching 61 defects again, with three times the random moves, found a lower state at 7 of their 183 stable charges (4%).", "definitions": "Q is the mass-weighted distance along the straight line from the higher charge's minimum (x = 0) to the lower's (x = 1). A charge's relaxation energy is its energy at the other's structure above its own minimum. Its phonon energy is from the cell's curvature along Q about that minimum, and its Huang–Rhys factor counts the phonons in its relaxation. A barrier on the curves is the least classical energy at which the two states meet, with the carrier at its band's edge. Tunnelling or a crossing off the line can make a real activation energy far lower, and a repulsive centre's field adds to it. Marcus's is (released − λ)²/4λ, for the mean relaxation energy λ, where the two are within twofold. A capture is inverted if it releases more than the final charge's relaxation energy. Light's energies are vertical ones, between the level and that band's edge. They're given where they lie in the gap and both charges keep the carrier on the defect, and don't show that it glows. A width is at half height, for a Gaussian. It takes one vibration along the line for all those in the cell, and so is narrower than they would give wherever soft and stiff ones both take part. A cross-section is for direct capture by many phonons alone, into one final structure, and is the coefficient over √(3kT/m), with the density-of-states mass. It leaves out capture through excited or hydrogen-like states, other vibrations, Auger capture and light, so a real one can be far larger. The carrier is taken to be in its band, though many oxides trap holes by themselves. A host's atom between the sites, with an empty site beside it, has sometimes just swung aside by about 1 Å, with its bonds whole. A small v is a vacancy.", "notes_with_values_in_HSE06_unless_they_name_another_method": ["In this host HSE06 traps a hole with no defect, about 0.11 eV from its band's edge. So a defect binds one only by as much as its level is deeper than that.", "Some of these results are doubtful; see the notes after them."], "band_gap_eV": {"HSE06": 5.72, "DD-r²SCAN": 6.58, "HISS": 6.58, "r²SCAN": 4.59}, "level_above_valence_band_eV": {"HSE06": 3.87, "DD-r²SCAN": 4.43, "HISS": 4.63, "r²SCAN": 3.1}, "distance_between_the_minima_u½Å": {"HSE06": 4.93, "DD-r²SCAN": 4.89, "HISS": 5.01, "r²SCAN": 4.77}, "longest_move_of_an_atom_Å": {"HSE06": 0.45, "DD-r²SCAN": 0.44, "HISS": 0.46, "r²SCAN": 0.43}, "part_of_each_relaxation_energy_from_ions_beyond_the_cell_eV": 0.28, "states": [{"charge": -1, "net_spin_μB": 1, "structure_in_HSE06": "One Sr lies on a 7-fold site of Hf, with 6 O at 2.27 to 2.48 Å and 1 C at 2.86 Å. One C lies 0.85 Å from a 3-fold site of O, with 1 O at 1.46 Å and 2 Hf at 2.15 to 2.24 Å. Those two atoms are 2.86 Å apart.", "relaxation_energy_eV": {"HSE06": 1.52, "DD-r²SCAN": 1.58, "HISS": 1.67, "r²SCAN": 1.42}, "phonon_energy_meV": {"HSE06": 21, "DD-r²SCAN": 22, "HISS": 22, "r²SCAN": 21}, "Huang_Rhys_factor": {"HSE06": 63.0, "DD-r²SCAN": 63.0, "HISS": 67.0, "r²SCAN": 58.0}}, {"charge": -2, "net_spin_μB": 0, "structure_in_HSE06": "One Sr lies on a 7-fold site of Hf, with 6 O at 2.26 to 2.46 Å. A 3-fold site of O is empty, 2.15 Å from the Sr and 1.24 Å from the C. Those two atoms are 3.16 Å apart.", "relaxation_energy_eV": {"HSE06": 1.23, "DD-r²SCAN": 1.26, "HISS": 1.31, "r²SCAN": 1.14}, "phonon_energy_meV": {"HSE06": 24, "DD-r²SCAN": 24, "HISS": 25, "r²SCAN": 23}, "Huang_Rhys_factor": {"HSE06": 43.0, "DD-r²SCAN": 43.0, "HISS": 44.0, "r²SCAN": 40.0}}], "electron_capture": {"reaction": "C_O–Sr_Hf(-1) + e⁻ → C_O–Sr_Hf(-2)", "centre": "repulsive", "energy_released_eV": {"HSE06": 1.85, "DD-r²SCAN": 2.15, "HISS": 1.95, "r²SCAN": 1.49}, "barrier_on_the_curves_eV": {"r²SCAN": 0.05}, "Marcus's_barrier_eV": {"HSE06": 0.04, "DD-r²SCAN": 0.09, "HISS": 0.04, "r²SCAN": 0.01}, "emitted_light_eV": {"HSE06": 0.61, "DD-r²SCAN": 0.89, "HISS": 0.64, "r²SCAN": 0.35}, "its_width_at_0_K_eV": {"HSE06": 0.43, "DD-r²SCAN": 0.43, "HISS": 0.43}, "absorbed_light_that_frees_the_carrier_eV": {"HSE06": 3.37, "DD-r²SCAN": 3.72, "HISS": 3.62, "r²SCAN": 2.91}, "doubts_on_the_cross_section": "With the coupling at C_O–Sr_Hf(-1) instead, HSE06 gives 9.2e-21 cm².", "direct_multiphonon_cross_section_at_300_K_cm²": {"HSE06": 1.3e-18, "DD-r²SCAN": 4.8e-20, "HISS": 1e-18, "r²SCAN": 1.2e-17}, "its_range_among_the_hybrids_in_decades": 1.4, "in_HSE06": {"coupling_eV_per_u½Å": 0.0076, "coupling_taken_at": "C_O–Sr_Hf(-2)", "Sommerfeld_factor_at_300_K": 0.009, "coefficient_at_300_K_cm³_per_s": 1.2e-11, "cross_section_cm²": {"150 K": 1.7e-19, "450 K": 4.1e-18}, "its_activation_energy_near_300_K_eV": 0.08}}, "hole_capture": {"reaction": "C_O–Sr_Hf(-2) + h⁺ → C_O–Sr_Hf(-1)", "centre": "attractive", "energy_released_eV": {"HSE06": 3.87, "DD-r²SCAN": 4.43, "HISS": 4.63, "r²SCAN": 3.1}, "barrier_rests_on_an_extended_curve_in": "HSE06, DD-r²SCAN, HISS and r²SCAN", "Marcus's_barrier_eV": {"HSE06": 1.13, "DD-r²SCAN": 1.6, "HISS": 1.66, "r²SCAN": 0.65}, "emitted_light_eV": {"HSE06": 2.35, "DD-r²SCAN": 2.86, "HISS": 2.96, "r²SCAN": 1.68}, "its_width_at_0_K_eV": {"HSE06": 0.52, "DD-r²SCAN": 0.53, "HISS": 0.54, "r²SCAN": 0.5}, "absorbed_light_that_frees_the_carrier_eV": {"HSE06": 5.11, "DD-r²SCAN": 5.69, "HISS": 5.93, "r²SCAN": 4.24}, "doubts_on_the_cross_section": "An attractive centre often captures much faster through its hydrogen-like states.", "direct_multiphonon_cross_section_at_300_K_cm²": {"HSE06": "under 1e-24", "DD-r²SCAN": "under 1e-24", "HISS": "under 1e-24", "r²SCAN": 6.4e-21}, "in_HSE06": {"coupling_eV_per_u½Å": 0.0035, "coupling_taken_at": "C_O–Sr_Hf(-1)", "Sommerfeld_factor_at_300_K": 30.0}}, "agreement_between_methods": {"the_level_lies": {"in the gap's upper half": "HSE06, DD-r²SCAN, HISS and r²SCAN"}, "the_lower_barrier_on_the_curves_is": {"the electron's": "HSE06, DD-r²SCAN, HISS and r²SCAN"}, "the_electron's_capture_is": {"inverted": "HSE06, DD-r²SCAN, HISS and r²SCAN"}, "the_hole's_capture_is": {"inverted": "HSE06, DD-r²SCAN, HISS and r²SCAN"}, "range_of_λ_among_the_hybrids_as_percent_of_its_mean": 8}, "atoms_in_HSE06": {"orbital_that_takes_the_carrier": "By Löwdin's projections at x = 0.5 and one k-point, which can make like atoms differ, it has 54% on C1 (mostly p), 9% on Hf3 (mostly d), 8% on Hf1 (mostly d) and 6% on Hf2 (mostly d), and 2% on the half of the atoms that is furthest from the defect.", "bonds_and_near_distances_that_change_most_Å_from_-1_to_-2": ["Hf3–C1 3.031 → 2.393", "Sr1–C1 2.863 → 3.160", "Hf2–O11 2.259 → 2.435", "O13–Hf3 2.155 → 2.317", "Hf3–O12 2.174 → 2.329", "Hf3–O1 2.210 → 2.088"], "columns": "atom | place at x = 0, in Å from the defect's middle | move to x = 1, in Å | moments at x = 0 and 1, in μB | Bader charges likewise", "nearest_atoms": ["Sr1 | -0.35 0.34 -1.34 | -0.01 0.01 -0.04 | 0.02 0.00 | 1.58 1.57", "C1 | 0.35 -0.34 1.34 | -0.21 0.20 0.34 | 0.57 0.00 | -0.57 -1.06", "O1 | 0.19 -0.88 2.69 | -0.09 -0.26 0.21 | 0.09 0.00 | -1.28 -1.23", "Hf1 | -1.00 -2.00 1.16 | 0.05 0.05 0.04 | 0.07 0.00 | 2.59 2.57", "Hf2 | 2.22 0.80 0.86 | -0.15 -0.06 0.08 | 0.05 0.00 | 2.66 2.62", "O2 | 1.62 1.40 -0.98 | -0.01 -0.04 0.04 | 0.00 0.00 | -1.35 -1.36", "O3 | 0.84 -1.44 -2.13 | -0.01 -0.02 0.01 | 0.00 0.00 | -1.35 -1.36", "O4 | -1.12 1.89 -2.94 | -0.01 0.00 -0.02 | 0.00 0.00 | -1.40 -1.40", "O5 | -1.60 1.99 -0.12 | 0.02 0.00 -0.01 | 0.01 0.00 | -1.39 -1.40", "O6 | -2.11 -0.98 -0.30 | 0.05 0.02 0.00 | 0.01 0.00 | -1.41 -1.41", "O7 | -1.58 -0.85 -3.14 | 0.00 0.00 -0.01 | 0.00 0.00 | -1.40 -1.41", "O8 | 2.87 -0.76 2.20 | -0.02 -0.03 0.01 | 0.01 0.00 | -1.40 -1.40", "Hf3 | -1.27 0.35 3.81 | 0.11 0.01 -0.17 | 0.03 0.00 | 2.77 2.67", "O11 | 3.89 1.89 -0.19 | -0.01 0.00 -0.01 | 0.00 0.00 | -1.41 -1.40", "O12 | -2.79 -0.83 4.82 | 0.01 0.00 -0.01 | 0.00 0.00 | -1.41 -1.41", "O13 | -2.29 1.81 5.02 | -0.01 0.03 -0.02 | 0.00 0.00 | -1.41 -1.41"]}, "curves_in_HSE06": {"columns": "x | Q in u½Å | the cell's energy in eV above its own minimum, of C_O–Sr_Hf(-1) | of C_O–Sr_Hf(-2). Brackets mark a point that the curve leaves out, as one charge's electrons are changing their state there or before it, and a dash one that wasn't obtained.", "points": ["-1.28 | -6.31 | 2.612 | (4.722)", "-0.97 | -4.76 | 1.417 | 3.317", "-0.66 | -3.24 | 0.623 | 2.294", "-0.34 | -1.68 | 0.158 | 1.540", "0.00 | 0.00 | 0.000 | 0.950", "0.25 | 1.23 | 0.076 | 0.599", "0.50 | 2.47 | 0.299 | 0.305", "0.75 | 3.70 | 0.676 | 0.089", "1.00 | 4.93 | 1.237 | 0.000", "1.33 | 6.54 | (2.070) | 0.229", "1.51 | 7.45 | – | 0.647", "1.70 | 8.40 | – | 1.459", "1.88 | 9.27 | – | 2.669"]}, "host_crystal": {"primitive_cell_Å": ["5.1136 0.0000 -0.0068", "0.0000 5.1816 0.0000", "-0.8647 0.0000 5.2237"], "supercell_matrix": [[-1, 2, -1], [1, 2, 1], [2, -1, -1]], "nearest_image_Å": 12.4, "means_over_directions_in_r²SCAN": {"optical_permittivity": 4.55, "static_permittivity": 17.6, "mean_longitudinal_optical_phonon_meV": 83}, "masses_of_one_band_and_valley_in_HSE06": {"electron": {"density_of_states": 1.6, "harmonic_mean": 1.3}, "hole": {"density_of_states": 3.1, "harmonic_mean": 2.7}}}, "notes_on_the_results": {"notes_with_values_in_HSE06_unless_they_name_another_method": ["This C_O–Sr_Hf(-2) lies 0.21 eV above the lowest that was found at that charge, and so is metastable. The level between the two charges' lowest states is at 3.66 eV from the valence band's edge.", "In C_O–Sr_Hf(-2), C has left its site."]}, "run_times": ["HSE06 relaxation and search for lower electronic states in our DFT code, 4 runs (144 atoms): 31 to 48 s each on one H100.", "HSE06 in our DFT code: both charges' relaxations, the points of both curves, and the searches for lower electronic states (144 atoms): 233 s on one H100.", "HSE06 relaxation of the perfect supercell, and band edges in the primitive cell, in our DFT code (144 atoms): 19 s on one H200.", "HSE06 electron–phonon couplings with the band edges in our DFT code (144 atoms): 159 s on one H100.", "DD-r²SCAN in our DFT code: both charges' relaxations, the points of both curves, and the searches for lower electronic states (144 atoms): 320 s on one H100.", "DD-r²SCAN relaxation of the perfect supercell, and band edges in the primitive cell, in our DFT code (144 atoms): 17 s on one H200.", "HISS in our DFT code: both charges' relaxations, the points of both curves, and the searches for lower electronic states (144 atoms): 363 s on one H100.", "HISS relaxation of the perfect supercell, and band edges in the primitive cell, in our DFT code (144 atoms): 49 s on one H200.", "r²SCAN in our DFT code: both charges' relaxations, the points of both curves, and the searches for lower electronic states (144 atoms): 1,393 s on 32 vCPUs (AMD EPYC 9755).", "r²SCAN relaxation of the perfect supercell, and band edges in the primitive cell, in our DFT code (144 atoms): 20 s on 32 vCPUs (AMD EPYC)."]}